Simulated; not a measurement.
{"step": "Mo(CH2CHCH2)Cp(CO)2* → Mo(cyclo[CCHCHCHCH])(CH2CHCH2)(CO)2* + H*", "covered_by": "CO*, 11 in the cell, or 6.6 a nm²", "abbreviations": {"Cp": "cyclopentadienyl, C5H5"}, "face": "Mo(321)", "about": "Part of a network of reactions for the thermal atomic layer deposition of Mo on itself. The slab was cut from the crystal at rev-vdW-DF2's lattice (a = 3.149 Å), and is 8.2 Å thick, with its lowest 45% of atoms held. It has narrow (110) terraces, between close-packed steps. In rev-vdW-DF2's tests of this slab with Cl, CO and an adatom, a finer k-mesh than the energies' moved an energy of adsorption by up to 0.02 eV (0.9%), a wider cell (where the site was the same) by 0.010 eV (0.5%), and more held layers by 0.007 eV (0.4%), where the percentages are of those energies' mean size.", "method": "Plane-wave PAW DFT in our DFT code. rev-vdW-DF2 made the structures and vibrations, from starts that learned potentials proposed, and r²SCAN+rVV10, optB88-vdW and RPBE are single points on those structures. optB88-vdW is close kin to rev-vdW-DF2, so their agreement shows little. RPBE has no dispersion, so it binds large fragments too weakly, to the slab and to each other. A star marks what is adsorbed. Energies are electronic, with no zero-point energy unless they say so. PET-MAD ran with D3 dispersion. The slab is Mo99, with its lowest 45 atoms held, in a cell of 1.67 nm² by 27.5 Å, with a dipole correction. Its k-mesh is 2×2 shifted for structures and 2×2 shifted for energies, which are extrapolated from a Gaussian smearing of 0.2 eV. Each energy had a search for lower electronic states. rev-vdW-DF2's also tested for a magnet, and the other methods have spin only where it found one. In a bond or a structure the slab's atoms are marked (s) and the layer's (l), and z is from the slab's highest atom under the layer alone. Atoms count as bonded within 1.22 times the sum of their covalent radii plus 0.1 Å, and hollows of different stacking aren't told apart. Wavenumbers are with the slab held still, so by the reduced mass the stretch of a bond to one of its atoms is too low, by up to about half where that atom is much the lighter. The layer is held still too, so the stretch of a heavy atom's bond to one of its light atoms can be several times too low. The layer's copies are spectators, and whatever the equation names is added to them. Every structure has that same count, which stay whole on the slab but are arranged anew, and its energy is taken against the layer alone, as its own search arranged it, which needn't be the lowest way. What is added can squeeze the spectators into the rest of a small cell, which can cost more than on a wide face at this coverage. Only a metal atom that is added, bare or in a complex, may bond to spectators, and not if one of its ligands is their like. Any other bond to one counts as another species, and so as another step. Whether such a layer would form, or last at a process's temperature, isn't tested here. Each reactant and product is at its lowest found, in a cell of its own with the whole layer. But Mo(CH2CHCH2)Cp(CO)2* was sought by landing the free molecule, so a lower form may lie behind a barrier. A path may pass through such a form, and the values still count from the given one.", "the_layer_alone_in_rev-vdW-DF2": {"copies_by_their_bonds": {"C to 4 Mo; O to 1 Mo": 5, "C to 3 Mo; O to 2 Mo": 4, "C to 2 Mo; O to 1 Mo": 1, "C to 3 Mo; O to 1 Mo": 1}}, "search": "The learned potential PET-MAD began 18 scans and 40 guesses with the bonds half made, tried tops in 112 further arrangements of the spectators, and refined the lowest. A further search put DFT's top on the clean face among the spectators. Another search began from a low pose of Mo(CH2CHCH2)Cp(CO)2* that DFT had relaxed, and DFT also tried pulling that apart. DFT tried only the lowest few paths, and a lower one may exist. Moves between sites, of the spectators too, are taken to be faster than the step.", "known_errors": ["Against 15 barriers of small molecules on Ru, Rh, Ir and NiAl, derived from measurements (three are those of functionals that match molecular beams, one of them RPBE), the mean absolute error was 0.41 eV (46% of the mean size) in rev-vdW-DF2, 0.50 (55%) in r²SCAN+rVV10, 0.35 (39%) in optB88-vdW and 0.16 (18%) in RPBE. On average rev-vdW-DF2 put the 7 from the gas 0.56 eV (77%) too low, the 5 splittings on the surface 0.29 eV (31%) too low and the 3 recombinations 0.28 eV (22%) too high. In rev-vdW-DF2, 29 differences between them of over 0.2 eV (0.87 on average) were 58% off, and 86% had the right sign. So rev-vdW-DF2 missed our pass mark (0.2 eV and 25%, with differences under 50% off and 85% right in sign). RPBE met it. Trends between faces are barely tested. No measured case had a halogen, a precursor or a large ligand, or was on Mo or a silicide.", "In all 26 whole reactions that were checked against tabulated enthalpies (of metal halides, carbonyls and RuO₄), all four methods put the way from the gaseous precursor to the film too far uphill, by a mean 1.6 to 1.9 eV a molecule (47% to 57% of the mean size). Their spread doesn't show this error, and how it's shared among the steps is unknown.", "That check is of clean faces. Among spectators only two values were checked, water's binding among O on Ru and CO's barrier to burning among O on Rh (with 0.44 of a layer, against the measured 0.5), and the mean absolute error was 0.18 eV (20% of the mean size) in rev-vdW-DF2, 0.33 (37%) in r²SCAN+rVV10, 0.18 (21%) in optB88-vdW and 0.27 (30%) in RPBE. These are too few for a pass.", "A lower arrangement may exist. A fragment that is no step's reactant has seldom had such a start.", "Of 161 random states and tops on covered faces, a search twice as long from another seed found one lower by over 0.1 eV for 29 (18%), by 1.12 eV at most, and only a higher one for 25. It found one for 1 of the 2 that had none.", "In 14 random cases with no spin in the narrower cells, VASP's r²SCAN+rVV10 gave the saddles' heights over their two ends within 0.008 eV of this program's on average (1.0% of their mean size), and 0.04 eV at worst."], "outcome": "The top is a saddle that was converged on DFT's forces, with a negative curvature along its mode. DFT relaxations from its two sides gave the structures before and after it. Those could stop at 0.05 eV/Å, so either may be a shelf and no true minimum.", "top_above_the_reactants_eV": {"covered": {"rev-vdW-DF2": 1.58, "r²SCAN+rVV10": 1.49, "optB88-vdW": 1.51, "RPBE": 1.45, "range": "0.13 eV, 9% of their mean size (0.09 eV without RPBE)"}, "clean": {"rev-vdW-DF2": 0.93, "r²SCAN+rVV10": 0.95, "optB88-vdW": 1.02, "RPBE": 0.99}}, "top_above_the_free_molecule_eV": {"covered": {"rev-vdW-DF2": -2.15, "r²SCAN+rVV10": -2.29, "optB88-vdW": -2.02, "RPBE": 0.9, "range": "3.19 eV, 173% of their mean size (0.27 eV without RPBE)", "signs": "differ, but only by RPBE's"}, "clean": {"rev-vdW-DF2": -4.76, "r²SCAN+rVV10": -5.41, "optB88-vdW": -4.16, "RPBE": -1.36}}, "rise_of_the_top_from_the_clean_face_eV": {"rev-vdW-DF2": 2.6, "r²SCAN+rVV10": 3.11, "optB88-vdW": 2.14, "RPBE": 2.27, "range": "0.97 eV, 38% of their mean size (0.97 eV without RPBE)", "signs": "agree"}, "rates": {"about": "By transition-state theory, at kT/h over the highest in free energy of the top and the two sides, with no tunnelling, diffusion or count of equivalent paths. Where two fragments meet, a constant is per site, and is to be multiplied by both coverages. The adsorbate's atoms vibrate harmonically on a rigid slab, with imaginary modes and those under 50 cm⁻¹ raised to that, which understates the entropy of what is loosely bound. They leave out the layer's own vibrations and the entropy of its arrangements. The products apart have no energy here, so no rise to them is counted.", "°C": [200, 300, 400], "forward": {"rev-vdW-DF2_zero_point_change_to_the_top_eV": -0.04, "rev-vdW-DF2_prefactor_over_the_top_at_300_°C_per_s": "6.4e+13", "log10_rate_constant_per_s": {"rev-vdW-DF2": [-2.7, 0.2, 2.3], "r²SCAN+rVV10": [-1.8, 1.0, 3.0], "optB88-vdW": [-2.0, 0.8, 2.8], "RPBE": [-1.3, 1.4, 3.3], "range": [1.4, 1.2, 1.0], "range_without_RPBE": [0.9, 0.8, 0.7]}}, "from_the_gas": {"about": "Of an ideal gas that is trapped at every collision, and then either leaves or takes this step, on 15 sites a nm². It assumes a free way to where the path begins, which may be a ready hole in the layer, so the real chance may be orders of magnitude lower.", "collisions_per_site_and_s_at_10_Pa": [5000.0, 4600.0, 4200.0], "log10_chance_per_collision_if_the_way_in_is_free": {"rev-vdW-DF2": [0.0, 0.0, 0.0], "r²SCAN+rVV10": [0.0, 0.0, 0.0], "optB88-vdW": [0.0, 0.0, 0.0], "RPBE": [-15.2, -13.8, -12.8], "range": [15.2, 13.8, 12.8], "range_without_RPBE": [0.0, 0.0, 0.0]}}}, "in_rev-vdW-DF2": {"apart": {"Mo(CH2CHCH2)Cp(CO)2*": "Mo to 6 Mo; C to 3 Mo (×3); H to 1 Mo (×3); C to 1 Mo (×5); C to 2 Mo (×2); O to 1 Mo (×2)"}, "along_the_path": {"before": {"eV_against_the_top_on_the_structures_mesh": -0.44, "parting_C10–H11_Å": 1.12, "bonded": "Mo to 3 Mo; C to 1 Mo (×4); C to 2 Mo; C to 3 Mo (×2); O to 2 Mo (×2)"}, "top": {"eV_against_the_top_on_the_structures_mesh": 0.0, "parting_C10–H11_Å": 1.59, "bonded": "Mo to 3 Mo; C to 1 Mo (×4); C to 2 Mo; C to 3 Mo (×2); O to 2 Mo (×2)"}, "after": {"eV_against_the_top_on_the_structures_mesh": -0.45, "parting_C10–H11_Å": 2.42, "bonded": "Mo to 3 Mo; C to 1 Mo (×4); H to 2 Mo; C to 2 Mo; C to 3 Mo (×2); O to 2 Mo (×2)"}}, "at_the_top": {"bonds_to_the_slab_Å": {"Mo1–Mo(s)": [2.88, 3.02, 3.07], "C10–Mo(s)": [2.4], "C12–Mo(s)": [2.4], "C14–Mo(s)": [2.4, 2.52], "C16–Mo(s)": [2.33], "C18–Mo(s)": [2.34], "C20–Mo(s)": [2.15, 2.36, 2.59], "O21–Mo(s)": [2.18, 2.31], "C22–Mo(s)": [2.1, 2.17, 2.58], "O23–Mo(s)": [2.07, 2.23]}, "own_bonds_Å": {"Mo1–C2": 2.34, "Mo1–C5": 2.32, "C2–C5": 1.4, "Mo1–C7": 2.3, "C5–C7": 1.41, "Mo1–C10": 2.27, "Mo1–H11": 1.92, "C10–C12": 1.44, "C12–C14": 1.43, "C14–C16": 1.44, "C10–C18": 1.45, "C16–C18": 1.42, "Mo1–C20": 1.95, "C20–O21": 1.33, "Mo1–C22": 2.06, "C22–O23": 1.34}, "bader_charge_e": -2.11, "bader_charges_e": {"Mo1": 1.29, "C2": -0.16, "C5": -0.07, "C7": -0.2, "C10": -0.33, "C12": -0.18, "C14": -0.23, "C16": -0.13, "C18": -0.15, "C20": -0.12, "O21": -1.1, "C22": -0.17, "O23": -1.06}, "work_function_eV": {"the_layer_alone": 5.54, "with_it": 5.01}, "wavenumbers_cm-1": "1053i 60 75 104 134 146 157 177 192 206 221 244 266 279 296 334 344 354 371 386 404 447 471 485 492 521 561 565 577 631 684 757 766 782 806 808 853 874 891 904 918 977 979 1006 1020 1036 1077 1116 1127 1155 1174 1206 1220 1256 1323 1346 1365 1376 1452 1498 2980 3026 3063 3069 3091 3116 3123 3139 3150", "to_the_nearest_spectators_Å": ["H15–O(l) 2.33", "H17–O(l) 2.64", "O21–C(l) 2.68"], "structure_Å": "Mo1 0.00 0.00 1.65; C2 -0.86 1.33 3.39; H3 -1.16 2.35 3.17; H4 -1.66 0.68 3.77; C5 0.48 1.03 3.68; H6 1.25 1.80 3.61; C7 0.86 -0.32 3.77; H8 1.90 -0.60 3.92; H9 0.12 -1.07 4.10; C10 1.53 -1.66 1.50; H11 0.69 -1.13 0.26; C12 2.89 -1.20 1.40; H13 3.19 -0.18 1.15; C14 3.78 -2.21 1.88; H15 4.81 -2.05 2.20; C16 2.99 -3.35 2.25; H17 3.36 -4.27 2.68; C18 1.62 -3.01 2.04; H19 0.78 -3.61 2.39; C20 0.92 1.54 0.88; O21 1.90 2.39 1.16; C22 -1.95 0.23 1.05; O23 -2.82 1.16 1.46; Mo(s) -1.71 -0.76 -0.78; Mo(s) 0.65 0.66 -1.07; Mo(s) -1.44 2.02 -0.07; Mo(s) 2.67 -3.10 -0.05; Mo(s) 5.01 -1.87 -0.30; Mo(s) 0.72 3.63 -0.19; Mo(s) 2.94 2.09 -0.89; Mo(s) -4.08 1.02 -0.17; O(l) 6.21 -3.91 2.17; O(l) 2.24 -6.62 2.22; C(l) 4.02 4.02 1.39"}}, "doubts": ["The barrier to getting through the layer from the gas has no estimate here, and may be what limits this step.", "Some of these results are doubtful; see the notes after them."], "notes_on_the_results": {"doubts": ["Mo(CH2CHCH2)Cp(CO)2* has a ring that lies on the surface, and holds its Mo by only one carbon, so it's well on the way to splitting.", "Mo(CH2CHCH2)Cp(CO)2* on the clean face has a ring that lies on the slab, and holds its Mo by only one carbon, so it's well on the way to splitting.", "In rev-vdW-DF2 1 of 5 starts of Mo(CH2CHCH2)Cp(CO)2* on the clean face didn't stay as they were. The lowest of those became MoCp(CO)2* + CH2CHCH2*, 0.60 eV above the given state, which may be short-lived."]}, "run_times": ["a search for a fragment's layers with the learned potential PET-MAD (161 atoms): 7,889 s on 16 vCPUs (Intel Xeon).", "anneals by molecular dynamics, and relaxations with a learned potential, and not DFT (121 atoms): 131 s on one shared H100.", "relaxations with a learned potential, and not DFT (121 atoms): 2 s on one shared H100.", "rev-vdW-DF2 relaxation of a slab in our DFT code, 4 runs (121 atoms): 196 to 628 s each on 16 vCPUs (AMD EPYC, Intel Xeon).", "rev-vdW-DF2 single point on a slab in our DFT code, with a search for lower electronic states, 4 runs (121 to 144 atoms): 63 to 1,061 s each on 16 vCPUs (AMD EPYC, Intel Xeon).", "a search for a fragment's poses with the learned potential PET-MAD (122 atoms): 4,320 s on 16 vCPUs (Intel Xeon).", "a search for a step's saddles with the learned potential PET-MAD, 4 runs (122 to 144 atoms): 912 to 3,771 s each on 16 vCPUs (AMD EPYC, Intel Xeon).", "a search for a fragment's poses among spectators with the learned potential PET-MAD (144 atoms): 1,419 s on 16 vCPUs (AMD EPYC).", "rev-vdW-DF2 search for a saddle and its ends in our DFT code, with the learned potential PET-MAD choosing the steps, 3 runs (144 atoms): 1,322 to 3,544 s each on 16 vCPUs (AMD EPYC, Intel Xeon).", "r²SCAN+rVV10 single point on a slab in our DFT code, with a search for lower electronic states, 2 runs (121 to 144 atoms): 292 to 437 s each on 16 vCPUs (AMD EPYC, Intel Xeon).", "optB88-vdW single point on a slab in our DFT code, with a search for lower electronic states, 2 runs (121 to 144 atoms): 150 to 170 s each on 16 vCPUs (Intel Xeon).", "RPBE single point on a slab in our DFT code, with a search for lower electronic states, 2 runs (121 to 144 atoms): 60 to 69 s each on 16 vCPUs (AMD EPYC).", "rev-vdW-DF2 force constants of an adsorbate by finite differences in our DFT code, 4 runs (144 atoms): 2,219 to 3,269 s each on 16 vCPUs (Intel Xeon)."]}